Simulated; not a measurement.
{"material": "amorphous Ga₀.₈Hf₀.₂O₁.₃₇N₀.₁₅ on GaN", "family": "amorphous insulators on GaN and silicon carbide", "design": {"channel": "GaN", "host": "Ga", "guest": "Hf", "share": 0.2, "nitrogen": 0.1}, "what": "one periodic stack of amorphous Ga₀.₈Hf₀.₂O₁.₃₇N₀.₁₅ and GaN(0001), with two interfaces", "formula": "Ga160Hf10H18N128O77", "method": "Quenched from the melt with the learned potential PET-MAD, and partly relaxed in r²SCAN with the channel's inner planes held. The barriers use this stack's line-up, HSE06 edges for the channel, and dielectric-dependent PBE0 edges for the vibrating glass. The channel is two mirrored halves, whose backs are capped with hydrogen and face each other across a gap.", "check_against_measurements": {"summary": "Barriers for holes were compared with 18 photoemission values from three groups, mostly of simple oxides on GaN. A change of insulator within one group's values was 0.63 eV off, against 1.03 eV for predicting no change, but among the metal oxides alone it was hardly better than predicting no change. Barriers for electrons failed the same check (1.6 eV off, no better than no change), and oxynitrides, the interface's own dipole and the other properties are unchecked.", "properties": {"barrier for holes": {"bar": "missed, with an error in a change of 0.63 eV, where 0.5 was allowed and predicting no change gives 1.03", "least_change_taken_as_resolved": "0.65 eV"}}, "failed": {"barrier for electrons": "an error in a change of 1.63 eV, against a bar of 0.50 and 1.60 for predicting no change"}}, "known_limit": "Against 12 measured cases on GaN and SiC, ten of this method's conduction edges were within about 0.8 eV, as often high as low. MgO's was about 3 eV too low, and that of an oxide of Al and Ti 1.5 eV too high. So a change in the barrier for electrons between insulators was no better than predicting none.", "caveats": ["By our own rule, a cell is partly crystallised if its cations' strongest Bragg peak is over half a perfect crystal's. Glassy ones have 0.15 to 0.4 of it, and some lie between.", "The hybrid's gaps of these glasses can miss those of real films by about 2 eV either way. Silica's is 9.9 eV against a measured 8.9 (Afanas'ev and Stesmans, 2000), and MgO's barriers on GaN are 2.3 eV for holes and 0.1 for electrons, against a measured 1.2 and 2.8 (Supardan and colleagues, 2019)."], "against_photoemission": "This very pair wasn't compared. In the check's Ga₂O₃ on GaN, the insulator's conduction edge over the channel's valence edge is 0.38 eV below one group's measured value, and the barrier for holes is within 0.1 eV of one group's measured value. Nitrogen moves the valence edge, and this design may miss by another amount.", "quench_ps": 14.1, "partly_crystallised": false, "strongest_bragg_peak_of_the_cations": 0.202, "barriers_ev": {"electrons": 0.356, "holes": 0.997}, "r2scan_gap_at_one_k_point_ev": 1.868, "largest_force_left_ev_angstrom": 0.105, "structure_from_learned_potential": {"lattice_angstrom": [[9.567, 5.524, 0.0], [-9.567, 5.524, 0.0], [0.0, 0.0, 46.432]], "sites_fractional": [["Ga", 0.9895, 0.493, 0.6054], ["Ga", 0.1661, 0.8323, 0.6044], ["Ga", 0.9932, 0.9944, 0.6025], ["Ga", 0.1614, 0.3298, 0.6013], ["Ga", 0.3258, 0.665, 0.6035], ["Ga", 0.326, 0.1635, 0.6032], ["Ga", 0.4912, 0.4962, 0.6036], ["Ga", 0.6566, 0.8269, 0.6036], ["Ga", 0.4994, 0.0003, 0.6051], ["Ga", 0.6614, 0.335, 0.6036], ["Ga", 0.8363, 0.6672, 0.6035], ["Ga", 0.8267, 0.1634, 0.6062], ["N", 0.1565, 0.6613, 0.591], ["N", 0.332, 0.9988, 0.5908], ["N", 0.1596, 0.162, 0.5892], ["N", 0.327, 0.4995, 0.5894], ["N", 0.4923, 0.8306, 0.5899], ["N", 0.493, 0.331, 0.59], ["N", 0.6647, 0.6628, 0.5913], ["N", 0.8256, 0.9963, 0.5912], ["N", 0.665, 0.169, 0.5911], ["N", 0.8284, 0.4983, 0.5898], ["N", 0.0007, 0.8328, 0.5896], ["N", 0.9925, 0.3284, 0.5907], ["Ga", 0.1649, 0.6657, 0.5487], ["Ga", 0.3336, 0.9997, 0.5486], ["Ga", 0.1661, 0.166, 0.5476], ["Ga", 0.3329, 0.5004, 0.5478], ["Ga", 0.4989, 0.8332, 0.5482], ["Ga", 0.4994, 0.3332, 0.5482], ["Ga", 0.6667, 0.6661, 0.5487], ["Ga", 0.8322, 0.0001, 0.5487], ["Ga", 0.6668, 0.167, 0.5488], ["Ga", 0.833, 0.4997, 0.5482], ["Ga", 0.0005, 0.8331, 0.5479], ["Ga", 0.9982, 0.3327, 0.5486], ["N", 0.0, 0.5, 0.5346], ["N", 0.1667, 0.8333, 0.5346], ["N", 0.0, 0.0, 0.5346], ["N", 0.1667, 0.3333, 0.5346], ["N", 0.3333, 0.6667, 0.5346], ["N", 0.3333, 0.1667, 0.5346], ["N", 0.5, 0.5, 0.5346], ["N", 0.6667, 0.8333, 0.5346], ["N", 0.5, 0.0, 0.5346], ["N", 0.6667, 0.3333, 0.5346], ["N", 0.8333, 0.6667, 0.5346], ["N", 0.8333, 0.1667, 0.5346], ["Ga", 0.0, 0.5, 0.4924], ["Ga", 0.1667, 0.8333, 0.4924], ["Ga", 0.0, 0.0, 0.4924], ["Ga", 0.1667, 0.3333, 0.4924], ["Ga", 0.3333, 0.6667, 0.4924], ["Ga", 0.3333, 0.1667, 0.4924], ["Ga", 0.5, 0.5, 0.4924], ["Ga", 0.6667, 0.8333, 0.4924], ["Ga", 0.5, 0.0, 0.4924], ["Ga", 0.6667, 0.3333, 0.4924], ["Ga", 0.8333, 0.6667, 0.4924], ["Ga", 0.8333, 0.1667, 0.4924], ["N", 0.1667, 0.6667, 0.4786], ["N", 0.3333, 1.0, 0.4786], ["N", 0.1667, 0.1667, 0.4786], ["N", 0.3333, 0.5, 0.4786], ["N", 0.5, 0.8333, 0.4786], ["N", 0.5, 0.3333, 0.4786], ["N", 0.6667, 0.6667, 0.4786], ["N", 0.8333, 1.0, 0.4786], ["N", 0.6667, 0.1667, 0.4786], ["N", 0.8333, 0.5, 0.4786], ["N", 0.0, 0.8333, 0.4786], ["N", 1.0, 0.3333, 0.4786], ["Ga", 0.1667, 0.6667, 0.4365], ["Ga", 0.3333, 1.0, 0.4365], ["Ga", 0.1667, 0.1667, 0.4365], ["Ga", 0.3333, 0.5, 0.4365], ["Ga", 0.5, 0.8333, 0.4365], ["Ga", 0.5, 0.3333, 0.4365], ["Ga", 0.6667, 0.6667, 0.4365], ["Ga", 0.8333, 1.0, 0.4365], ["Ga", 0.6667, 0.1667, 0.4365], ["Ga", 0.8333, 0.5, 0.4365], ["Ga", 0.0, 0.8333, 0.4365], ["Ga", 1.0, 0.3333, 0.4365], ["N", 0.0, 0.5, 0.4227], ["N", 0.1667, 0.8333, 0.4227], ["N", 0.0, 0.0, 0.4227], ["N", 0.1667, 0.3333, 0.4227], ["N", 0.3333, 0.6667, 0.4227], ["N", 0.3333, 0.1667, 0.4227], ["N", 0.5, 0.5, 0.4227], ["N", 0.6667, 0.8333, 0.4227], ["N", 0.5, 0.0, 0.4227], ["N", 0.6667, 0.3333, 0.4227], ["N", 0.8333, 0.6667, 0.4227], ["N", 0.8333, 0.1667, 0.4227], ["Ga", 0.0, 0.5, 0.3805], ["Ga", 0.1667, 0.8333, 0.3805], ["Ga", 0.0, 0.0, 0.3805], ["Ga", 0.1667, 0.3333, 0.3805], ["Ga", 0.3333, 0.6667, 0.3805], ["Ga", 0.3333, 0.1667, 0.3805], ["Ga", 0.5, 0.5, 0.3805], ["Ga", 0.6667, 0.8333, 0.3805], ["Ga", 0.5, 0.0, 0.3805], ["Ga", 0.6667, 0.3333, 0.3805], ["Ga", 0.8333, 0.6667, 0.3805], ["Ga", 0.8333, 0.1667, 0.3805], ["N", 0.1667, 0.6667, 0.3667], ["N", 0.3333, 1.0, 0.3667], ["N", 0.1667, 0.1667, 0.3667], ["N", 0.3333, 0.5, 0.3667], ["N", 0.5, 0.8333, 0.3667], ["N", 0.5, 0.3333, 0.3667], ["N", 0.6667, 0.6667, 0.3667], ["N", 0.8333, 1.0, 0.3667], ["N", 0.6667, 0.1667, 0.3667], ["N", 0.8333, 0.5, 0.3667], ["N", 0.0, 0.8333, 0.3667], ["N", 1.0, 0.3333, 0.3667], ["H", 0.3333, 1.0, 0.3448], ["H", 0.1667, 0.1667, 0.3448], ["H", 0.3333, 0.5, 0.3448], ["H", 0.5, 0.8333, 0.3448], ["H", 0.6667, 0.6667, 0.3448], ["H", 0.6667, 0.1667, 0.3448], ["H", 0.8333, 0.5, 0.3448], ["H", 0.0, 0.8333, 0.3448], ["H", 1.0, 0.3333, 0.3448], ["Ga", 0.0025, 0.5033, 0.9984], ["Ga", 0.168, 0.8378, 0.9979], ["Ga", 0.0047, 0.0064, 0.0023], ["Ga", 0.167, 0.3386, 0.0013], ["Ga", 0.3411, 0.6742, 0.9963], ["Ga", 0.334, 0.1686, 0.0019], ["Ga", 0.502, 0.4975, 0.0011], ["Ga", 0.6662, 0.8283, 0.0018], ["Ga", 0.5019, 0.0039, 0.9983], ["Ga", 0.6741, 0.3388, 0.0008], ["Ga", 0.8395, 0.6692, 0.9988], ["Ga", 0.8296, 0.1616, 0.0004], ["N", 0.1727, 0.6711, 0.0115], ["N", 0.3345, 0.0011, 0.0135], ["N", 0.1699, 0.1736, 0.015], ["N", 0.3373, 0.5067, 0.013], ["N", 0.5017, 0.8368, 0.0128], ["N", 0.5028, 0.3333, 0.0144], ["N", 0.67, 0.6629, 0.0141], ["N", 0.833, 0.9965, 0.0148], ["N", 0.6649, 0.1674, 0.0142], ["N", 0.8407, 0.5057, 0.0143], ["N", 0.0029, 0.8373, 0.0136], ["N", 0.9974, 0.3339, 0.0134], ["Ga", 0.1679, 0.6674, 0.0545], ["Ga", 0.3335, 0.9994, 0.0555], ["Ga", 0.1672, 0.1677, 0.0567], ["Ga", 0.3342, 0.5019, 0.0555], ["Ga", 0.4994, 0.8337, 0.0553], ["Ga", 0.5008, 0.3334, 0.0562], ["Ga", 0.6679, 0.666, 0.056], ["Ga", 0.8332, 0.9998, 0.0563], ["Ga", 0.6659, 0.1663, 0.0558], ["Ga", 0.8348, 0.5011, 0.0558], ["Ga", 0.0005, 0.8332, 0.0556], ["Ga", 0.9991, 0.3336, 0.0556], ["N", 0.0, 0.5, 0.0697], ["N", 0.1667, 0.8333, 0.0697], ["N", 0.0, 0.0, 0.0697], ["N", 0.1667, 0.3333, 0.0697], ["N", 0.3333, 0.6667, 0.0697], ["N", 0.3333, 0.1667, 0.0697], ["N", 0.5, 0.5, 0.0697], ["N", 0.6667, 0.8333, 0.0697], ["N", 0.5, 0.0, 0.0697], ["N", 0.6667, 0.3333, 0.0697], ["N", 0.8333, 0.6667, 0.0697], ["N", 0.8333, 0.1667, 0.0697], ["Ga", 0.0, 0.5, 0.1119], ["Ga", 0.1667, 0.8333, 0.1119], ["Ga", 0.0, 0.0, 0.1119], ["Ga", 0.1667, 0.3333, 0.1119], ["Ga", 0.3333, 0.6667, 0.1119], ["Ga", 0.3333, 0.1667, 0.1119], ["Ga", 0.5, 0.5, 0.1119], ["Ga", 0.6667, 0.8333, 0.1119], ["Ga", 0.5, 0.0, 0.1119], ["Ga", 0.6667, 0.3333, 0.1119], ["Ga", 0.8333, 0.6667, 0.1119], ["Ga", 0.8333, 0.1667, 0.1119], ["N", 0.1667, 0.6667, 0.1257], ["N", 0.3333, 1.0, 0.1257], ["N", 0.1667, 0.1667, 0.1257], ["N", 0.3333, 0.5, 0.1257], ["N", 0.5, 0.8333, 0.1257], ["N", 0.5, 0.3333, 0.1257], ["N", 0.6667, 0.6667, 0.1257], ["N", 0.8333, 1.0, 0.1257], ["N", 0.6667, 0.1667, 0.1257], ["N", 0.8333, 0.5, 0.1257], ["N", 0.0, 0.8333, 0.1257], ["N", 1.0, 0.3333, 0.1257], ["Ga", 0.1667, 0.6667, 0.1678], ["Ga", 0.3333, 1.0, 0.1678], ["Ga", 0.1667, 0.1667, 0.1678], ["Ga", 0.3333, 0.5, 0.1678], ["Ga", 0.5, 0.8333, 0.1678], ["Ga", 0.5, 0.3333, 0.1678], ["Ga", 0.6667, 0.6667, 0.1678], ["Ga", 0.8333, 1.0, 0.1678], ["Ga", 0.6667, 0.1667, 0.1678], ["Ga", 0.8333, 0.5, 0.1678], ["Ga", 0.0, 0.8333, 0.1678], ["Ga", 1.0, 0.3333, 0.1678], ["N", 0.0, 0.5, 0.1816], ["N", 0.1667, 0.8333, 0.1816], ["N", 0.0, 0.0, 0.1816], ["N", 0.1667, 0.3333, 0.1816], ["N", 0.3333, 0.6667, 0.1816], ["N", 0.3333, 0.1667, 0.1816], ["N", 0.5, 0.5, 0.1816], ["N", 0.6667, 0.8333, 0.1816], ["N", 0.5, 0.0, 0.1816], ["N", 0.6667, 0.3333, 0.1816], ["N", 0.8333, 0.6667, 0.1816], ["N", 0.8333, 0.1667, 0.1816], ["Ga", 0.0, 0.5, 0.2237], ["Ga", 0.1667, 0.8333, 0.2237], ["Ga", 0.0, 0.0, 0.2237], ["Ga", 0.1667, 0.3333, 0.2237], ["Ga", 0.3333, 0.6667, 0.2237], ["Ga", 0.3333, 0.1667, 0.2237], ["Ga", 0.5, 0.5, 0.2237], ["Ga", 0.6667, 0.8333, 0.2237], ["Ga", 0.5, 0.0, 0.2237], ["Ga", 0.6667, 0.3333, 0.2237], ["Ga", 0.8333, 0.6667, 0.2237], ["Ga", 0.8333, 0.1667, 0.2237], ["N", 0.1667, 0.6667, 0.2375], ["N", 0.3333, 1.0, 0.2375], ["N", 0.1667, 0.1667, 0.2375], ["N", 0.3333, 0.5, 0.2375], ["N", 0.5, 0.8333, 0.2375], ["N", 0.5, 0.3333, 0.2375], ["N", 0.6667, 0.6667, 0.2375], ["N", 0.8333, 1.0, 0.2375], ["N", 0.6667, 0.1667, 0.2375], ["N", 0.8333, 0.5, 0.2375], ["N", 0.0, 0.8333, 0.2375], ["N", 1.0, 0.3333, 0.2375], ["H", 0.3333, 1.0, 0.2595], ["H", 0.1667, 0.1667, 0.2595], ["H", 0.3333, 0.5, 0.2595], ["H", 0.5, 0.8333, 0.2595], ["H", 0.6667, 0.6667, 0.2595], ["H", 0.6667, 0.1667, 0.2595], ["H", 0.8333, 0.5, 0.2595], ["H", 0.0, 0.8333, 0.2595], ["H", 1.0, 0.3333, 0.2595], ["Ga", 0.0779, 0.5141, 0.7127], ["Ga", 0.8078, 0.1156, 0.7908], ["Ga", 0.0809, 0.3255, 0.8329], ["O", 0.3151, 0.277, 0.6929], ["N", 0.4155, 0.5644, 0.6944], ["O", 0.6843, 0.5939, 0.6811], ["O", 0.7022, 0.9382, 0.8495], ["O", 0.3403, 0.5885, 0.8593], ["O", 0.7607, 0.7205, 0.8675], ["O", 0.4678, 0.9934, 0.958], ["N", 0.7886, 0.1159, 0.9615], ["O", 0.6481, 0.3634, 0.6432], ["O", 0.2577, 0.9051, 0.7326], ["Ga", 0.2942, 0.4437, 0.886], ["Ga", 0.0094, 0.2089, 0.7329], ["Ga", 0.5016, 0.2226, 0.881], ["Ga", 0.1719, 0.1093, 0.8854], ["O", 0.1601, 0.7339, 0.8606], ["O", 0.0451, 0.926, 0.7462], ["O", 0.2315, 0.2672, 0.9078], ["Ga", 0.7843, 0.3248, 0.8418], ["O", 0.4564, 0.4975, 0.6426], ["Ga", 0.0716, 0.7719, 0.7278], ["Hf", 0.9435, 0.6915, 0.8634], ["Ga", 0.4548, 0.8577, 0.931], ["O", 0.01, 0.0392, 0.9624], ["O", 0.9756, 0.1674, 0.8109], ["O", 0.661, 0.1067, 0.7046], ["Ga", 0.2721, 0.7731, 0.669], ["O", 0.1289, 0.4927, 0.8134], ["O", 0.9376, 0.4476, 0.6439], ["O", 0.507, 0.4888, 0.9605], ["O", 0.2281, 0.1712, 0.8054], ["N", 0.4357, 0.8524, 0.6924], ["Ga", 0.006, 0.8299, 0.9352], ["Ga", 0.0242, 0.8366, 0.6635], ["Ga", 0.6065, 0.0354, 0.8385], ["O", 0.1544, 0.3194, 0.6415], ["O", 0.8402, 0.5069, 0.8471], ["O", 0.6414, 0.9325, 0.7976], ["O", 0.0267, 0.3756, 0.7459], ["Ga", 0.4228, 0.7094, 0.7161], ["N", 0.3593, 0.6713, 0.9522], ["O", 0.5067, 0.3812, 0.8639], ["O", 0.8676, 0.8964, 0.8009], ["O", 0.7485, 0.7254, 0.7489], ["Ga", 0.7231, 0.2822, 0.72], ["O", 0.1683, 0.8669, 0.9587], ["O", 0.6278, 0.8118, 0.6428], ["O", 0.0263, 0.6268, 0.7531], ["O", 0.9839, 0.1674, 0.6931], ["Ga", 0.692, 0.8187, 0.8201], ["Ga", 0.5658, 0.6309, 0.7681], ["O", 0.1263, 0.9938, 0.6892], ["N", 0.4199, 0.4577, 0.7586], ["O", 0.1824, 0.2285, 0.7394], ["O", 0.8869, 0.676, 0.6423], ["O", 0.5246, 0.7614, 0.7498], ["O", 0.4208, 0.8978, 0.8425], ["O", 0.2953, 0.6487, 0.6435], ["O", 0.968, 0.6846, 0.907], ["O", 0.9438, 0.3202, 0.8568], ["Ga", 0.3679, 0.2572, 0.8359], ["O", 0.8867, 0.3961, 0.6975], ["O", 0.6909, 0.8369, 0.6947], ["O", 0.4036, 0.1802, 0.754], ["O", 0.3114, 0.7291, 0.7914], ["O", 0.5764, 0.6498, 0.807], ["Hf", 0.1382, 0.5564, 0.7707], ["Ga", 0.5526, 0.3671, 0.9408], ["Ga", 0.3018, 0.9201, 0.8696], ["Hf", 0.4732, 0.2649, 0.6722], ["O", 0.3212, 0.1754, 0.9619], ["O", 0.1296, 0.4303, 0.6851], ["Ga", 0.4549, 0.9916, 0.7194], ["Hf", 0.1276, 0.1499, 0.6672], ["Hf", 0.2418, 0.0796, 0.7268], ["O", 0.3539, 0.9149, 0.9073], ["O", 0.1541, 0.003, 0.9176], ["O", 0.8402, 0.3572, 0.9138], ["N", 0.6981, 0.3591, 0.9606], ["Ga", 0.572, 0.6566, 0.667], ["O", 0.1407, 0.4493, 0.9048], ["O", 0.6662, 0.8037, 0.9621], ["O", 0.0033, 0.9806, 0.6424], ["O", 0.1796, 0.8393, 0.6451], ["O", 0.2508, 0.6055, 0.7353], ["O", 0.6335, 0.1853, 0.8651], ["O", 0.0017, 0.0302, 0.865], ["Ga", 0.956, 0.3103, 0.6674], ["O", 0.1158, 0.6787, 0.6937], ["O", 0.8643, 0.8715, 0.9211], ["Ga", 0.174, 0.1914, 0.945], ["Hf", 0.6454, 0.977, 0.6715], ["O", 0.8768, 0.6756, 0.9596], ["Ga", 0.4812, 0.8594, 0.7756], ["Ga", 0.7646, 0.7335, 0.7091], ["O", 0.5262, 0.0077, 0.6436], ["Ga", 0.1748, 0.5086, 0.9432], ["N", 0.7041, 0.1884, 0.8105], ["Ga", 0.3471, 0.4137, 0.7222], ["Ga", 0.8224, 0.9784, 0.9475], ["O", 0.8682, 0.0682, 0.7557], ["Ga", 0.8552, 0.526, 0.9343], ["O", 0.8244, 0.1494, 0.6471], ["Ga", 0.5749, 0.2029, 0.7799], ["O", 0.8828, 0.1209, 0.9039], ["O", 0.033, 0.8414, 0.8337], ["O", 0.5137, 0.0211, 0.7586], ["O", 0.4705, 0.2013, 0.9193], ["O", 0.1703, 0.3476, 0.961], ["Ga", 0.9572, 0.3071, 0.8964], ["O", 0.4978, 0.2895, 0.8053], ["O", 0.6816, 0.4889, 0.9127], ["Hf", 0.0453, 0.0191, 0.8236], ["O", 0.9292, 0.7348, 0.6993], ["Hf", 0.2743, 0.6805, 0.8358], ["Hf", 0.8072, 0.5024, 0.67], ["Ga", 0.3228, 0.0231, 0.9382], ["Ga", 0.8828, 0.9043, 0.7612], ["Ga", 0.6171, 0.5532, 0.8833], ["O", 0.4099, 0.106, 0.6977], ["O", 0.0184, 0.5096, 0.9579], ["O", 0.4748, 0.5587, 0.9046], ["Ga", 0.2886, 0.4923, 0.6617], ["O", 0.6085, 0.8715, 0.9111], ["N", 0.3152, 0.0988, 0.8629], ["Ga", 0.5184, 0.6457, 0.9417], ["O", 0.6446, 0.3657, 0.6979], ["O", 0.3135, 0.1742, 0.6427], ["Hf", 0.7877, 0.9293, 0.8881], ["Ga", 0.7473, 0.2358, 0.9443], ["O", 0.2252, 0.3132, 0.8519], ["O", 0.7242, 0.3118, 0.7572], ["Ga", 0.3701, 0.2929, 0.7779]]}, "structure_after_r2scan": {"lattice_angstrom": [[9.567, 5.524, 0.0], [-9.567, 5.524, 0.0], [0.0, 0.0, 46.432]], "sites_fractional": [["Ga", 0.9911, 0.4931, 0.6055], ["Ga", 0.1676, 0.8321, 0.6047], ["Ga", 0.9945, 0.9941, 0.6027], ["Ga", 0.1624, 0.3297, 0.6016], ["Ga", 0.3271, 0.6647, 0.6038], ["Ga", 0.3278, 0.1635, 0.6034], ["Ga", 0.4926, 0.4961, 0.6038], ["Ga", 0.6578, 0.8266, 0.6039], ["Ga", 0.5012, 0.9998, 0.6055], ["Ga", 0.6626, 0.3346, 0.6036], ["Ga", 0.8377, 0.6669, 0.6038], ["Ga", 0.8282, 0.1635, 0.6065], ["N", 0.1583, 0.6615, 0.5911], ["N", 0.3337, 0.9988, 0.591], ["N", 0.1611, 0.1621, 0.5895], ["N", 0.3281, 0.4992, 0.5896], ["N", 0.4936, 0.8302, 0.59], ["N", 0.4943, 0.3311, 0.5901], ["N", 0.666, 0.6627, 0.5914], ["N", 0.8268, 0.9962, 0.5914], ["N", 0.6663, 0.1687, 0.5912], ["N", 0.8299, 0.4981, 0.5899], ["N", 0.0021, 0.8326, 0.5897], ["N", 0.9938, 0.3285, 0.5908], ["Ga", 0.1651, 0.6657, 0.5488], ["Ga", 0.3338, 0.9997, 0.5488], ["Ga", 0.1662, 0.166, 0.5478], ["Ga", 0.333, 0.5005, 0.5479], ["Ga", 0.4989, 0.8332, 0.5484], ["Ga", 0.4995, 0.3332, 0.5482], ["Ga", 0.667, 0.6661, 0.5488], ["Ga", 0.8323, 0.0001, 0.5488], ["Ga", 0.6669, 0.167, 0.5489], ["Ga", 0.8332, 0.4998, 0.5483], ["Ga", 0.0008, 0.8331, 0.548], ["Ga", 0.9983, 0.3327, 0.5487], ["N", 0.0, 0.5, 0.5346], ["N", 0.1667, 0.8333, 0.5346], ["N", 0.0, 0.0, 0.5346], ["N", 0.1667, 0.3333, 0.5346], ["N", 0.3333, 0.6667, 0.5346], ["N", 0.3333, 0.1667, 0.5346], ["N", 0.5, 0.5, 0.5346], ["N", 0.6667, 0.8333, 0.5346], ["N", 0.5, 0.0, 0.5346], ["N", 0.6667, 0.3333, 0.5346], ["N", 0.8333, 0.6667, 0.5346], ["N", 0.8333, 0.1667, 0.5346], ["Ga", 0.0, 0.5, 0.4924], ["Ga", 0.1667, 0.8333, 0.4924], ["Ga", 0.0, 0.0, 0.4924], ["Ga", 0.1667, 0.3333, 0.4924], ["Ga", 0.3333, 0.6667, 0.4924], ["Ga", 0.3333, 0.1667, 0.4924], ["Ga", 0.5, 0.5, 0.4924], ["Ga", 0.6667, 0.8333, 0.4924], ["Ga", 0.5, 0.0, 0.4924], ["Ga", 0.6667, 0.3333, 0.4924], ["Ga", 0.8333, 0.6667, 0.4924], ["Ga", 0.8333, 0.1667, 0.4924], ["N", 0.1667, 0.6667, 0.4786], ["N", 0.3333, 1.0, 0.4786], ["N", 0.1667, 0.1667, 0.4786], ["N", 0.3333, 0.5, 0.4786], ["N", 0.5, 0.8333, 0.4786], ["N", 0.5, 0.3333, 0.4786], ["N", 0.6667, 0.6667, 0.4786], ["N", 0.8333, 1.0, 0.4786], ["N", 0.6667, 0.1667, 0.4786], ["N", 0.8333, 0.5, 0.4786], ["N", 0.0, 0.8333, 0.4786], ["N", 1.0, 0.3333, 0.4786], ["Ga", 0.1667, 0.6667, 0.4365], ["Ga", 0.3333, 1.0, 0.4365], ["Ga", 0.1667, 0.1667, 0.4365], ["Ga", 0.3333, 0.5, 0.4365], ["Ga", 0.5, 0.8333, 0.4365], ["Ga", 0.5, 0.3333, 0.4365], ["Ga", 0.6667, 0.6667, 0.4365], ["Ga", 0.8333, 1.0, 0.4365], ["Ga", 0.6667, 0.1667, 0.4365], ["Ga", 0.8333, 0.5, 0.4365], ["Ga", 0.0, 0.8333, 0.4365], ["Ga", 1.0, 0.3333, 0.4365], ["N", 0.0, 0.5, 0.4227], ["N", 0.1667, 0.8333, 0.4227], ["N", 0.0, 0.0, 0.4227], ["N", 0.1667, 0.3333, 0.4227], ["N", 0.3333, 0.6667, 0.4227], ["N", 0.3333, 0.1667, 0.4227], ["N", 0.5, 0.5, 0.4227], ["N", 0.6667, 0.8333, 0.4227], ["N", 0.5, 0.0, 0.4227], ["N", 0.6667, 0.3333, 0.4227], ["N", 0.8333, 0.6667, 0.4227], ["N", 0.8333, 0.1667, 0.4227], ["Ga", 0.0, 0.5, 0.3805], ["Ga", 0.1667, 0.8333, 0.3805], ["Ga", 0.0, 0.0, 0.3805], ["Ga", 0.1667, 0.3333, 0.3805], ["Ga", 0.3333, 0.6667, 0.3805], ["Ga", 0.3333, 0.1667, 0.3805], ["Ga", 0.5, 0.5, 0.3805], ["Ga", 0.6667, 0.8333, 0.3805], ["Ga", 0.5, 0.0, 0.3805], ["Ga", 0.6667, 0.3333, 0.3805], ["Ga", 0.8333, 0.6667, 0.3805], ["Ga", 0.8333, 0.1667, 0.3805], ["N", 0.1667, 0.6667, 0.3667], ["N", 0.3333, 1.0, 0.3667], ["N", 0.1667, 0.1667, 0.3667], ["N", 0.3333, 0.5, 0.3667], ["N", 0.5, 0.8333, 0.3667], ["N", 0.5, 0.3333, 0.3667], ["N", 0.6667, 0.6667, 0.3667], ["N", 0.8333, 1.0, 0.3667], ["N", 0.6667, 0.1667, 0.3667], ["N", 0.8333, 0.5, 0.3667], ["N", 0.0, 0.8333, 0.3667], ["N", 1.0, 0.3333, 0.3667], ["H", 0.3333, 1.0, 0.3448], ["H", 0.1667, 0.1667, 0.3448], ["H", 0.3333, 0.5, 0.3448], ["H", 0.5, 0.8333, 0.3448], ["H", 0.6667, 0.6667, 0.3448], ["H", 0.6667, 0.1667, 0.3448], ["H", 0.8333, 0.5, 0.3448], ["H", 0.0, 0.8333, 0.3448], ["H", 1.0, 0.3333, 0.3448], ["Ga", 0.0046, 0.5041, 0.9985], ["Ga", 0.1699, 0.838, 0.9983], ["Ga", 0.0066, 0.0074, 0.0023], ["Ga", 0.169, 0.339, 0.0016], ["Ga", 0.3434, 0.6739, 0.9963], ["Ga", 0.3365, 0.1694, 0.0021], ["Ga", 0.5045, 0.4999, 0.0004], ["Ga", 0.6702, 0.8305, 0.0015], ["Ga", 0.5037, 0.0034, 0.9985], ["Ga", 0.6758, 0.3398, 0.0011], ["Ga", 0.8412, 0.6695, 0.9989], ["Ga", 0.8307, 0.162, 0.0005], ["N", 0.1748, 0.6715, 0.0116], ["N", 0.3368, 0.0018, 0.0136], ["N", 0.1722, 0.1742, 0.0151], ["N", 0.3395, 0.507, 0.013], ["N", 0.5042, 0.837, 0.0127], ["N", 0.5047, 0.3353, 0.0142], ["N", 0.6721, 0.6641, 0.0141], ["N", 0.8359, 0.9982, 0.015], ["N", 0.666, 0.168, 0.0144], ["N", 0.843, 0.5065, 0.0144], ["N", 0.0048, 0.8383, 0.0136], ["N", 0.9993, 0.3346, 0.0135], ["Ga", 0.1681, 0.6674, 0.0546], ["Ga", 0.3338, 0.9996, 0.0556], ["Ga", 0.1674, 0.1678, 0.0567], ["Ga", 0.3346, 0.502, 0.0554], ["Ga", 0.4996, 0.8337, 0.0552], ["Ga", 0.501, 0.3339, 0.0561], ["Ga", 0.668, 0.666, 0.0559], ["Ga", 0.8334, 0.9998, 0.0564], ["Ga", 0.6658, 0.1663, 0.0559], ["Ga", 0.8352, 0.5013, 0.0559], ["Ga", 0.0005, 0.8333, 0.0556], ["Ga", 0.9993, 0.3338, 0.0556], ["N", 0.0, 0.5, 0.0697], ["N", 0.1667, 0.8333, 0.0697], ["N", 0.0, 0.0, 0.0697], ["N", 0.1667, 0.3333, 0.0697], ["N", 0.3333, 0.6667, 0.0697], ["N", 0.3333, 0.1667, 0.0697], ["N", 0.5, 0.5, 0.0697], ["N", 0.6667, 0.8333, 0.0697], ["N", 0.5, 0.0, 0.0697], ["N", 0.6667, 0.3333, 0.0697], ["N", 0.8333, 0.6667, 0.0697], ["N", 0.8333, 0.1667, 0.0697], ["Ga", 0.0, 0.5, 0.1119], ["Ga", 0.1667, 0.8333, 0.1119], ["Ga", 0.0, 0.0, 0.1119], ["Ga", 0.1667, 0.3333, 0.1119], ["Ga", 0.3333, 0.6667, 0.1119], ["Ga", 0.3333, 0.1667, 0.1119], ["Ga", 0.5, 0.5, 0.1119], ["Ga", 0.6667, 0.8333, 0.1119], ["Ga", 0.5, 0.0, 0.1119], ["Ga", 0.6667, 0.3333, 0.1119], ["Ga", 0.8333, 0.6667, 0.1119], ["Ga", 0.8333, 0.1667, 0.1119], ["N", 0.1667, 0.6667, 0.1257], ["N", 0.3333, 1.0, 0.1257], ["N", 0.1667, 0.1667, 0.1257], ["N", 0.3333, 0.5, 0.1257], ["N", 0.5, 0.8333, 0.1257], ["N", 0.5, 0.3333, 0.1257], ["N", 0.6667, 0.6667, 0.1257], ["N", 0.8333, 1.0, 0.1257], ["N", 0.6667, 0.1667, 0.1257], ["N", 0.8333, 0.5, 0.1257], ["N", 0.0, 0.8333, 0.1257], ["N", 1.0, 0.3333, 0.1257], ["Ga", 0.1667, 0.6667, 0.1678], ["Ga", 0.3333, 1.0, 0.1678], ["Ga", 0.1667, 0.1667, 0.1678], ["Ga", 0.3333, 0.5, 0.1678], ["Ga", 0.5, 0.8333, 0.1678], ["Ga", 0.5, 0.3333, 0.1678], ["Ga", 0.6667, 0.6667, 0.1678], ["Ga", 0.8333, 1.0, 0.1678], ["Ga", 0.6667, 0.1667, 0.1678], ["Ga", 0.8333, 0.5, 0.1678], ["Ga", 0.0, 0.8333, 0.1678], ["Ga", 1.0, 0.3333, 0.1678], ["N", 0.0, 0.5, 0.1816], ["N", 0.1667, 0.8333, 0.1816], ["N", 0.0, 0.0, 0.1816], ["N", 0.1667, 0.3333, 0.1816], ["N", 0.3333, 0.6667, 0.1816], ["N", 0.3333, 0.1667, 0.1816], ["N", 0.5, 0.5, 0.1816], ["N", 0.6667, 0.8333, 0.1816], ["N", 0.5, 0.0, 0.1816], ["N", 0.6667, 0.3333, 0.1816], ["N", 0.8333, 0.6667, 0.1816], ["N", 0.8333, 0.1667, 0.1816], ["Ga", 0.0, 0.5, 0.2237], ["Ga", 0.1667, 0.8333, 0.2237], ["Ga", 0.0, 0.0, 0.2237], ["Ga", 0.1667, 0.3333, 0.2237], ["Ga", 0.3333, 0.6667, 0.2237], ["Ga", 0.3333, 0.1667, 0.2237], ["Ga", 0.5, 0.5, 0.2237], ["Ga", 0.6667, 0.8333, 0.2237], ["Ga", 0.5, 0.0, 0.2237], ["Ga", 0.6667, 0.3333, 0.2237], ["Ga", 0.8333, 0.6667, 0.2237], ["Ga", 0.8333, 0.1667, 0.2237], ["N", 0.1667, 0.6667, 0.2375], ["N", 0.3333, 1.0, 0.2375], ["N", 0.1667, 0.1667, 0.2375], ["N", 0.3333, 0.5, 0.2375], ["N", 0.5, 0.8333, 0.2375], ["N", 0.5, 0.3333, 0.2375], ["N", 0.6667, 0.6667, 0.2375], ["N", 0.8333, 1.0, 0.2375], ["N", 0.6667, 0.1667, 0.2375], ["N", 0.8333, 0.5, 0.2375], ["N", 0.0, 0.8333, 0.2375], ["N", 1.0, 0.3333, 0.2375], ["H", 0.3333, 1.0, 0.2595], ["H", 0.1667, 0.1667, 0.2595], ["H", 0.3333, 0.5, 0.2595], ["H", 0.5, 0.8333, 0.2595], ["H", 0.6667, 0.6667, 0.2595], ["H", 0.6667, 0.1667, 0.2595], ["H", 0.8333, 0.5, 0.2595], ["H", 0.0, 0.8333, 0.2595], ["H", 1.0, 0.3333, 0.2595], ["Ga", 0.0814, 0.514, 0.7132], ["Ga", 0.8111, 0.1132, 0.7906], ["Ga", 0.0829, 0.3206, 0.8332], ["O", 0.3181, 0.275, 0.6934], ["N", 0.4205, 0.5637, 0.6947], ["O", 0.6867, 0.5907, 0.6813], ["O", 0.7027, 0.9294, 0.85], ["O", 0.3387, 0.5832, 0.8599], ["O", 0.7626, 0.7132, 0.8685], ["O", 0.4697, 0.9911, 0.958], ["N", 0.7857, 0.1132, 0.962], ["O", 0.6511, 0.3627, 0.6432], ["O", 0.2629, 0.9052, 0.7332], ["Ga", 0.2932, 0.4366, 0.8862], ["Ga", 0.0134, 0.2072, 0.733], ["Ga", 0.5045, 0.2151, 0.8813], ["Ga", 0.1725, 0.101, 0.8855], ["O", 0.1615, 0.7286, 0.8609], ["O", 0.0493, 0.9237, 0.7464], ["O", 0.229, 0.259, 0.9077], ["Ga", 0.7873, 0.317, 0.8426], ["O", 0.4583, 0.4957, 0.6429], ["Ga", 0.0777, 0.7718, 0.7275], ["Hf", 0.9463, 0.6842, 0.8639], ["Ga", 0.4514, 0.8514, 0.9314], ["O", 0.0146, 0.0441, 0.9624], ["O", 0.9765, 0.1622, 0.8114], ["O", 0.6662, 0.1058, 0.7051], ["Ga", 0.2783, 0.7749, 0.6691], ["O", 0.1287, 0.4876, 0.814], ["O", 0.9428, 0.4489, 0.6442], ["O", 0.5142, 0.4954, 0.96], ["O", 0.2305, 0.1649, 0.8056], ["N", 0.4407, 0.8514, 0.693], ["Ga", 0.0096, 0.8238, 0.9352], ["Ga", 0.0272, 0.8361, 0.6636], ["Ga", 0.6094, 0.0286, 0.838], ["O", 0.1545, 0.3186, 0.6418], ["O", 0.8446, 0.4996, 0.848], ["O", 0.6432, 0.9294, 0.7981], ["O", 0.0281, 0.3714, 0.7467], ["Ga", 0.4251, 0.707, 0.7165], ["N", 0.362, 0.669, 0.9524], ["O", 0.5114, 0.373, 0.8636], ["O", 0.8709, 0.8926, 0.8009], ["O", 0.7528, 0.7233, 0.7487], ["Ga", 0.7294, 0.2817, 0.7204], ["O", 0.1719, 0.8658, 0.959], ["O", 0.6289, 0.8102, 0.643], ["O", 0.031, 0.624, 0.7523], ["O", 0.9897, 0.1674, 0.6932], ["Ga", 0.6953, 0.8153, 0.8197], ["Ga", 0.5709, 0.627, 0.7679], ["O", 0.1302, 0.9931, 0.6894], ["N", 0.4276, 0.4536, 0.7585], ["O", 0.1861, 0.2268, 0.7401], ["O", 0.8888, 0.6752, 0.6425], ["O", 0.5286, 0.7579, 0.7501], ["O", 0.4234, 0.8923, 0.8426], ["O", 0.2988, 0.6486, 0.6438], ["O", 0.9717, 0.6784, 0.9074], ["O", 0.9442, 0.3083, 0.8579], ["Ga", 0.3701, 0.2493, 0.836], ["O", 0.8921, 0.3973, 0.6979], ["O", 0.6979, 0.8372, 0.6947], ["O", 0.4076, 0.1771, 0.7542], ["O", 0.3145, 0.7236, 0.7917], ["O", 0.5812, 0.6455, 0.8068], ["Hf", 0.1397, 0.5526, 0.771], ["Ga", 0.5558, 0.3693, 0.9409], ["Ga", 0.3047, 0.9152, 0.8694], ["Hf", 0.4773, 0.2643, 0.6725], ["O", 0.324, 0.1751, 0.962], ["O", 0.1348, 0.4307, 0.6858], ["Ga", 0.4599, 0.9912, 0.7197], ["Hf", 0.1329, 0.1492, 0.6671], ["Hf", 0.2458, 0.0786, 0.7271], ["O", 0.3587, 0.913, 0.9071], ["O", 0.1573, 0.9955, 0.9174], ["O", 0.8402, 0.3485, 0.9143], ["N", 0.6997, 0.3587, 0.9609], ["Ga", 0.5754, 0.6551, 0.6672], ["O", 0.1388, 0.4399, 0.9053], ["O", 0.6764, 0.8081, 0.9623], ["O", 0.0066, 0.9802, 0.6425], ["O", 0.1826, 0.8388, 0.6453], ["O", 0.2545, 0.5992, 0.736], ["O", 0.6355, 0.1764, 0.8654], ["O", 0.0016, 0.0248, 0.8655], ["Ga", 0.9633, 0.3114, 0.6673], ["O", 0.1248, 0.6803, 0.6943], ["O", 0.8695, 0.8671, 0.9214], ["Ga", 0.1782, 0.1929, 0.9453], ["Hf", 0.6505, 0.9763, 0.6718], ["O", 0.8818, 0.6723, 0.96], ["Ga", 0.4833, 0.8553, 0.7757], ["Ga", 0.7691, 0.7314, 0.7089], ["O", 0.5291, 0.0057, 0.644], ["Ga", 0.1778, 0.5071, 0.9431], ["N", 0.7083, 0.1849, 0.8108], ["Ga", 0.351, 0.4129, 0.7223], ["Ga", 0.8313, 0.986, 0.9466], ["O", 0.8724, 0.0657, 0.7559], ["Ga", 0.8583, 0.5207, 0.9348], ["O", 0.8277, 0.1505, 0.6473], ["Ga", 0.5791, 0.2, 0.78], ["O", 0.8749, 0.1046, 0.9057], ["O", 0.0327, 0.8368, 0.8346], ["O", 0.5177, 0.0184, 0.7591], ["O", 0.4769, 0.2001, 0.9198], ["O", 0.1745, 0.3482, 0.9613], ["Ga", 0.9546, 0.2938, 0.8975], ["O", 0.5004, 0.2834, 0.8055], ["O", 0.6865, 0.4867, 0.9129], ["Hf", 0.0467, 0.015, 0.824], ["O", 0.9337, 0.7327, 0.6993], ["Hf", 0.2758, 0.6753, 0.836], ["Hf", 0.8102, 0.5, 0.6699], ["Ga", 0.3256, 0.0219, 0.9382], ["Ga", 0.8869, 0.9019, 0.7611], ["Ga", 0.6173, 0.5437, 0.8832], ["O", 0.4139, 0.1051, 0.698], ["O", 0.0221, 0.5097, 0.958], ["O", 0.4733, 0.5459, 0.9044], ["Ga", 0.2925, 0.4927, 0.6621], ["O", 0.6, 0.8432, 0.912], ["N", 0.318, 0.0934, 0.8633], ["Ga", 0.529, 0.6553, 0.9398], ["O", 0.6489, 0.3631, 0.6981], ["O", 0.3172, 0.1746, 0.6429], ["Hf", 0.7847, 0.9117, 0.8884], ["Ga", 0.74, 0.2293, 0.9444], ["O", 0.2281, 0.3089, 0.8519], ["O", 0.7282, 0.3104, 0.7576], ["Ga", 0.3733, 0.2886, 0.778]]}, "definitions": "The barrier for holes is the channel's valence edge less the insulator's, and that for electrons is the insulator's conduction edge less the channel's. By our own rule, the glass's valence edge passes over one filled level for every 20 anions, which in oxides usually puts it 0.2 to 0.7 eV under the highest, and with nitrogen can put it further. Its conduction edge passes over up to as many empty levels that are spread over fewer than ten atoms.", "run_times": ["r²SCAN and HSE06 on the channel's crystal (4 atoms): 11 s on 16 vCPUs (Intel Xeon).", "melt, quench and vibrations of the glass with PET-MAD, 6 runs (116 atoms): 2,248 to 2,426 s each on 4 vCPUs (AMD EPYC).", "r²SCAN relaxation of the glass in the DFT code, 6 runs (116 atoms): 146 to 1,427 s each on 16 vCPUs (AMD EPYC, Intel Xeon).", "levels of the glass in the DFT code, once with HSE06 and twice with dielectric-dependent PBE0, 6 runs (116 atoms): 472 to 779 s each on 16 vCPUs (AMD EPYC, Intel Xeon).", "melt and quench of the insulator on the channel with PET-MAD, 10 runs (303 atoms): 1,149 to 3,155 s each on 16 vCPUs (AMD EPYC, Intel Xeon).", "r²SCAN relaxation of the stack in the DFT code, 10 runs (393 atoms): 376 to 1,009 s each on 16 vCPUs (AMD EPYC, Intel Xeon)."]}